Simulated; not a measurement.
{"material": "amorphous SiO₂/largely crystalline HfO₂ with an oxide layer of 50% La and 50% Lu", "family": "dipole layers between amorphous silica and largely crystalline hafnia", "design": {"dopant": "La", "codopant": "Lu", "share": 50}, "added_cations_1e14_per_cm2": {"La": 3.63, "Lu": 3.63}, "method": "Learned potentials made this structure. NEP89 quenched the two films, and PET-MAD relaxed them, and then, with every mass set to 25 u, melted the middle of the stack at 5000 K, held it at 3200 K for 4.5 ps, cooled it to 1400 K in 9 ps and then to 100 K, and relaxed it. r²SCAN at 500 eV (PAW, Γ point, dipole correction) then relaxed it for up to 12 steps, towards 0.12 eV/Å. Atoms tagged 0 stayed where the potentials put them, and those tagged 2 moved as one body. The undoped stacks' and crystalline oxides' values were calculated beforehand in the DFT code, with the same PAW files. A threshold shift is the vacuum step of a blank, which is the same stack with a layer of HfO₂, less this stack's.", "check_against_measurements": "This method missed its check: for six elements, differences between mean shifts were 0.32 V off, where 0.25 was allowed and predicting no change gives 0.44. That supports a large change's direction, and not its size. The other quantities are unchecked. No measured shift was compared for Lu.", "limits": "There is no silicon channel, gate metal or fixed charge, and the layer was put at the interface by hand. The potentials have no explicit long-range electrostatics. PET-MAD's energies favour large dipoles more than r²SCAN's do, so it probably exaggerates differences between layers. The slab's free faces can set its gap. The melt's height is fixed by an assumed volume for each oxide, which the added thickness mostly repeats.", "note": "This is one small glass. Its step scatters from glass to glass by 0.6 to 1.2 V, depending on the layer, so only the mean of many is a prediction. A state's shares are as the DFT code divides it among the atoms, and another division would give other shares.", "zero_of_the_shifts": "The blank only adds HfO₂ to HfO₂, which should shift nothing, yet its vacuum step lies 0.26 ± 0.05 V from that of the stack with no layer, for an unknown cause. So the zero of these shifts is unsure by about that much, and those from the blank were mostly more negative than the measured ones.", "threshold_shift_of_all_cells_V": {"mean": -0.413, "standard_error": 0.068, "cells": 128, "mean_from_the_stack_with_no_layer": -0.148}, "r2SCAN": {"vacuum_step_hafnia_less_silica_eV": -1.249, "slab_gap_eV": 3.937, "highest_filled_state_shares": {"O": 0.94, "Si": 0.0, "Hf": 0.04, "La": 0.02, "Lu": 0.01}, "lowest_empty_state_shares": {"O": 0.41, "Si": 0.0, "Hf": 0.57, "La": 0.01, "Lu": 0.0}, "threshold_shift_V": -0.301, "largest_force_left_eV_per_angstrom": 0.116, "dopants": {"La": {"effective_coordination_number": 5.54, "oxygen_bond_angstrom": 2.441, "share_of_its_oxygens_on_Si": 0.22, "share_of_its_oxygens_on_Hf": 0.78}, "Lu": {"effective_coordination_number": 4.63, "oxygen_bond_angstrom": 2.151, "share_of_its_oxygens_on_Si": 0.56, "share_of_its_oxygens_on_Hf": 0.56}}, "Si_O_Si_bridges": 40, "oxygens_on_one_Si": 16, "O_O_bonds": 0}, "structure_from_the_learned_potentials": {"cell_angstrom": [10.5, 10.5, 29.0], "elements": "O O Si O O O O O O O Si O O O Si Si O O Si Si O O Si Si O O Si O Si Si O Si Si Si Si Si O Si Si O Si O Si O O O O O Si O O O O O O Si O O O O O O O Si O O Si O O O O O Hf O O Hf O O O O O Hf Hf Hf O Hf O O O O Hf O O O Hf O O Hf Hf O O O O O O O Hf O O O Hf Hf Hf O O O O O O O O Hf O O O Hf Hf Hf O Hf O Hf O O Hf O O O O Hf Hf Hf O O La Lu O La O O Lu O O O O O Lu La O O Lu La O O", "tags": "01011101001011010000100101111100011100000000010100001111011111011111100021121221221111222221221111221121121221112112212122112112122221121122122111111111111111111111", "positions_angstrom": [[8.918, 8.432, 8.221], [3.131, 10.219, 12.37], [9.775, 1.052, 6.987], [7.89, 10.229, 9.95], [7.154, 7.837, 10.395], [5.782, 0.862, 11.159], [4.837, 8.443, 7.819], [6.897, 2.504, 13.008], [6.283, 1.078, 8.435], [0.777, 1.049, 6.4], [5.838, 1.279, 12.756], [5.702, 6.305, 5.391], [9.736, 8.478, 10.648], [4.972, 6.565, 9.798], [7.134, 6.383, 6.263], [0.466, 9.126, 11.468], [3.78, 4.45, 5.136], [2.109, 9.531, 5.275], [1.842, 8.138, 6.117], [5.511, 2.351, 7.789], [3.178, 5.04, 14.63], [2.535, 3.349, 7.09], [4.111, 5.93, 5.786], [8.833, 3.454, 10.268], [6.579, 3.515, 7.566], [0.37, 1.183, 17.155], [0.45, 1.391, 9.807], [0.777, 5.347, 11.678], [6.805, 10.324, 15.117], [8.392, 8.696, 9.758], [4.159, 5.885, 7.41], [8.142, 3.76, 7.289], [2.794, 3.078, 8.659], [0.704, 0.619, 15.662], [2.171, 4.56, 11.26], [9.876, 5.186, 12.505], [8.94, 2.442, 6.688], [2.239, 0.499, 5.973], [9.228, 8.556, 6.63], [8.087, 7.658, 5.861], [5.133, 6.892, 8.254], [8.111, 5.044, 6.264], [3.501, 2.99, 5.825], [4.367, 2.756, 8.858], [4.866, 2.257, 6.315], [10.244, 2.669, 10.525], [2.849, 6.98, 5.468], [6.069, 6.136, 12.226], [3.508, 9.333, 8.148], [3.264, 0.193, 7.254], [6.653, 6.576, 7.805], [2.259, 8.384, 7.686], [6.336, 10.468, 13.559], [10.027, 4.094, 13.711], [2.302, 3.141, 12.009], [3.365, 9.188, 11.192], [0.204, 7.961, 6.173], [2.357, 4.316, 9.637], [7.662, 2.348, 10.343], [4.634, 8.263, 11.635], [1.915, 8.348, 11.181], [0.637, 0.22, 10.95], [8.663, 4.085, 8.8], [6.886, 0.979, 9.968], [3.544, 9.756, 9.69], [8.772, 4.583, 11.433], [5.789, 7.185, 11.076], [1.873, 1.82, 9.18], [10.429, 1.224, 14.388], [9.102, 10.183, 6.378], [2.8, 1.732, 5.042], [9.939, 0.973, 8.607], [10.387, 8.041, 23.531], [5.036, 10.493, 20.307], [8.514, 3.624, 15.904], [6.886, 2.793, 23.533], [1.682, 5.607, 20.326], [1.639, 4.086, 23.905], [3.386, 1.318, 22.144], [8.733, 6.788, 15.921], [10.385, 9.292, 21.947], [3.387, 2.792, 23.531], [4.912, 8.266, 17.15], [9.647, 8.129, 14.653], [3.086, 9.36, 17.404], [6.683, 3.064, 16.675], [8.637, 1.647, 23.958], [3.386, 6.569, 22.146], [6.888, 6.568, 22.145], [8.635, 9.336, 23.905], [8.637, 5.456, 22.432], [0.584, 9.49, 15.735], [10.388, 6.57, 22.142], [1.636, 1.645, 23.956], [10.126, 8.806, 19.941], [7.051, 4.118, 18.363], [4.442, 1.889, 13.331], [0.1, 4.552, 19.641], [3.387, 8.042, 23.532], [5.136, 1.646, 23.957], [2.256, 1.07, 15.291], [3.299, 5.542, 11.884], [10.386, 1.319, 22.145], [1.579, 3.094, 19.505], [1.322, 0.003, 20.319], [5.137, 6.896, 23.957], [4.158, 5.459, 16.328], [6.886, 9.291, 21.949], [10.386, 4.043, 21.951], [9.0, 0.024, 20.138], [6.993, 9.943, 19.746], [0.648, 1.466, 19.084], [6.888, 8.041, 23.532], [3.648, 4.586, 18.139], [5.711, 6.464, 17.315], [5.132, 4.086, 23.906], [8.633, 4.088, 23.907], [4.179, 7.389, 15.39], [6.887, 1.319, 22.145], [4.909, 5.297, 20.343], [8.639, 6.895, 23.958], [5.136, 0.205, 22.432], [5.011, 2.248, 17.42], [9.542, 2.725, 19.457], [3.386, 4.042, 21.947], [3.408, 6.253, 19.434], [7.678, 3.244, 19.967], [1.635, 0.206, 22.43], [6.655, 8.981, 18.087], [5.136, 5.456, 22.433], [5.136, 9.336, 23.906], [8.635, 0.207, 22.432], [6.886, 4.041, 21.949], [6.961, 1.512, 19.377], [3.189, 9.655, 19.651], [1.635, 9.336, 23.903], [10.074, 8.345, 17.994], [8.721, 5.147, 20.283], [3.387, 9.29, 21.948], [10.387, 2.792, 23.533], [1.374, 8.09, 17.18], [1.636, 5.456, 22.433], [1.635, 6.896, 23.957], [1.713, 8.161, 19.412], [4.05, 2.918, 19.577], [9.996, 5.178, 15.736], [10.286, 5.291, 17.868], [2.646, 7.043, 13.625], [5.645, 4.251, 15.507], [7.264, 1.321, 15.628], [8.711, 2.446, 14.194], [0.234, 8.999, 13.053], [5.433, 9.945, 15.962], [8.332, 8.049, 20.029], [9.535, 6.557, 13.296], [8.07, 9.327, 15.066], [3.805, 0.785, 16.668], [7.941, 6.672, 18.165], [2.882, 0.996, 18.665], [4.395, 8.049, 19.252], [2.319, 1.428, 13.128], [4.988, 4.315, 13.104], [0.864, 7.013, 15.441], [2.849, 6.737, 17.467]]}, "structure_after_r2SCAN": {"cell_angstrom": [10.5, 10.5, 29.0], "elements": "O O Si O O O O O O O Si O O O Si Si O O Si Si O O Si Si O O Si O Si Si O Si Si Si Si Si O Si Si O Si O Si O O O O O Si O O O O O O Si O O O O O O O Si O O Si O O O O O Hf O O Hf O O O O O Hf Hf Hf O Hf O O O O Hf O O O Hf O O Hf Hf O O O O O O O Hf O O O Hf Hf Hf O O O O O O O O Hf O O O Hf Hf Hf O Hf O Hf O O Hf O O O O Hf Hf Hf O O La Lu O La O O Lu O O O O O Lu La O O Lu La O O", "tags": "01011101001011010000100101111100011100000000010100001111011111011111100021121221221111222221221111221121121221112112212122112112122221121122122111111111111111111111", "positions_angstrom": [[8.918, 8.432, 8.221], [3.112, 10.174, 12.355], [9.775, 1.052, 6.987], [7.892, 10.218, 9.958], [7.184, 7.82, 10.378], [5.742, 0.88, 11.102], [4.837, 8.443, 7.819], [6.915, 2.518, 12.897], [6.283, 1.078, 8.435], [0.777, 1.049, 6.4], [5.904, 1.251, 12.701], [5.702, 6.305, 5.391], [9.77, 8.475, 10.605], [4.998, 6.557, 9.794], [7.134, 6.383, 6.263], [0.533, 9.098, 11.386], [3.78, 4.45, 5.136], [2.109, 9.531, 5.275], [1.842, 8.138, 6.117], [5.511, 2.351, 7.789], [3.301, 5.002, 14.497], [2.535, 3.349, 7.09], [4.111, 5.93, 5.786], [8.845, 3.43, 10.252], [6.579, 3.515, 7.566], [0.369, 1.129, 17.012], [0.46, 1.383, 9.793], [0.827, 5.32, 11.479], [7.023, 10.295, 14.94], [8.408, 8.693, 9.753], [4.159, 5.885, 7.41], [8.142, 3.76, 7.289], [2.794, 3.078, 8.659], [0.786, 0.596, 15.535], [2.26, 4.6, 11.163], [10.006, 5.125, 12.396], [8.94, 2.442, 6.688], [2.239, 0.499, 5.973], [9.228, 8.556, 6.63], [8.087, 7.658, 5.861], [5.133, 6.892, 8.254], [8.111, 5.044, 6.264], [3.501, 2.99, 5.825], [4.367, 2.756, 8.858], [4.866, 2.257, 6.315], [10.255, 2.647, 10.533], [2.849, 6.98, 5.468], [6.1, 6.167, 12.226], [3.508, 9.333, 8.148], [3.264, 0.193, 7.254], [6.653, 6.576, 7.805], [2.259, 8.384, 7.686], [6.586, 10.447, 13.37], [10.292, 3.98, 13.515], [2.527, 3.187, 11.902], [3.4, 9.202, 11.14], [0.204, 7.961, 6.173], [2.379, 4.364, 9.548], [7.685, 2.321, 10.315], [4.679, 8.297, 11.587], [1.971, 8.342, 11.033], [0.668, 0.206, 10.915], [8.663, 4.085, 8.8], [6.888, 0.965, 9.95], [3.586, 9.821, 9.665], [8.793, 4.549, 11.426], [5.818, 7.193, 11.062], [1.882, 1.826, 9.184], [10.528, 1.141, 14.217], [9.102, 10.183, 6.378], [2.8, 1.732, 5.042], [9.939, 0.973, 8.607], [10.644, 8.079, 23.271], [5.31, 10.505, 20.057], [8.705, 3.59, 15.629], [7.143, 2.831, 23.273], [1.936, 5.588, 20.07], [1.896, 4.125, 23.645], [3.643, 1.356, 21.884], [8.922, 6.714, 15.785], [10.642, 9.331, 21.687], [3.644, 2.83, 23.271], [5.105, 8.242, 16.913], [9.819, 8.078, 14.564], [3.297, 9.339, 17.114], [6.891, 3.07, 16.428], [8.894, 1.686, 23.698], [3.643, 6.607, 21.886], [7.145, 6.606, 21.885], [8.892, 9.374, 23.645], [8.894, 5.494, 22.172], [0.766, 9.464, 15.598], [10.644, 6.609, 21.882], [1.892, 1.684, 23.696], [10.413, 8.788, 19.694], [7.278, 4.198, 18.047], [4.517, 1.754, 13.398], [0.35, 4.516, 19.407], [3.644, 8.08, 23.272], [5.393, 1.684, 23.697], [2.306, 1.148, 15.205], [3.356, 5.613, 11.772], [10.643, 1.357, 21.885], [1.684, 2.955, 19.299], [1.587, 0.025, 20.072], [5.394, 6.934, 23.697], [4.361, 5.418, 16.132], [7.143, 9.33, 21.689], [10.643, 4.081, 21.691], [9.387, 0.102, 19.731], [7.255, 9.994, 19.463], [0.55, 1.397, 18.949], [7.145, 8.079, 23.272], [3.813, 4.567, 17.934], [5.902, 6.452, 17.125], [5.389, 4.125, 23.646], [8.89, 4.126, 23.647], [4.399, 7.342, 15.164], [7.144, 1.357, 21.885], [5.234, 5.309, 20.088], [8.896, 6.934, 23.698], [5.393, 0.244, 22.172], [5.198, 2.283, 17.13], [9.638, 2.785, 19.303], [3.643, 4.08, 21.687], [3.692, 6.236, 19.221], [7.792, 3.373, 19.705], [1.892, 0.244, 22.17], [6.846, 9.018, 17.857], [5.393, 5.494, 22.173], [5.393, 9.374, 23.646], [8.892, 0.245, 22.172], [7.143, 4.079, 21.689], [7.18, 1.592, 19.13], [3.444, 9.679, 19.393], [1.892, 9.375, 23.643], [10.29, 8.233, 17.784], [8.961, 5.211, 20.031], [3.644, 9.329, 21.688], [10.644, 2.83, 23.273], [1.618, 8.055, 16.991], [1.893, 5.495, 22.173], [1.892, 6.934, 23.697], [1.948, 8.182, 19.184], [4.18, 2.83, 19.298], [10.212, 5.113, 15.521], [10.565, 5.194, 17.622], [2.812, 7.092, 13.51], [5.844, 4.265, 15.27], [7.48, 1.287, 15.443], [8.848, 2.409, 13.93], [0.346, 8.925, 12.961], [5.634, 9.91, 15.722], [8.556, 8.191, 19.807], [9.69, 6.455, 13.242], [8.259, 9.279, 14.941], [4.02, 0.784, 16.36], [8.132, 6.686, 17.979], [3.223, 0.938, 18.38], [4.617, 8.056, 19.02], [2.354, 1.456, 13.041], [5.047, 4.261, 12.948], [1.071, 6.986, 15.283], [3.125, 6.75, 17.269]]}, "run_times": ["melt and quench of 2 cells with the learned potential PET-MAD, 64 runs (164 atoms): 2,017 to 5,329 s each on 4 vCPUs (AMD EPYC, Intel Xeon).", "r²SCAN relaxation, 128 runs (164 atoms): 129 to 757 s each on 16 vCPUs (AMD EPYC, Intel Xeon).", "HSE06 single point, 4 runs (164 atoms): 446 to 732 s each on 16 vCPUs (AMD EPYC, Intel Xeon)."]}